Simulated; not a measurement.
{"formula": "La2MgNiO6", "space_group": "C2/m", "property": "effective masses", "method": {"name": "r²SCAN+U without spin–orbit coupling or phonons, as the bare bands' conductivity masses, averaged over each edge's carriers at 300 K", "program": "The DFT code and BoltzTraP2 26.3.1", "known_error": "We have no test on the edges of a gap that may lie between d levels, whose masses depend strongly on the functional and the U."}, "notes": ["A carrier's mass is the harmonic mean over directions.", "The distance to the next band is the least at one k-point, among the states within 0.1 eV of the edge.", "Coordinates of k are in the reciprocal axes of the conventional cell.", "The remaining notes are on the crystal's structure and ground state.", "In a compound of low-spin Fe, Co or Ni without moments, the gap in r²SCAN+U can be too wide as well as too narrow."], "values": {"electron_mass_mₑ": 1.3, "electron_masses_by_direction_mₑ": {"along b": 1.2, "at 7° from the normal to the bc plane": 1.3, "at 7° from c": 1.4}, "electron_density_of_states_mass_mₑ": 1.3, "effective_density_of_conduction_states_at_300_K_per_cm3": 3.8e+19, "conduction_bottom_at": "zone-boundary point k = (1, 0, 0)", "distance_to_the_next_conduction_band_eV": 0.77, "hole_mass_mₑ": 2.8, "hole_masses_by_direction_mₑ": {"along b": 1.4, "at 4° from c": 5.4, "at 4° from the normal to the bc plane": 6.1}, "hole_density_of_states_mass_mₑ": 4.2, "effective_density_of_valence_states_at_300_K_per_cm3": 2.1e+20, "valence_top_at": "Γ", "distance_to_the_next_valence_band_eV": 0.01}, "structure": {"cell": {"a": 9.404, "b": 5.417, "c": 5.49, "beta": 125.39}, "sites": [["La", "4i", 0.2491, 0, 0.7461], ["Mg", "2a", 0, 0, 0], ["Ni", "2d", 0, 0.5, 0.5], ["O", "4i", 0.2603, 0, 0.2005], ["O", "8j", 0.032, 0.2585, 0.2935]], "relaxed_in": "r²SCAN+U (U = 2.4 eV on Ni)", "starting_structure": "a calculated one from the Alexandria database"}, "ground_state": {"method": "r²SCAN+U", "program": "dft", "energy_above_hull_meV_per_atom": 0, "magnetic_order": "none"}, "run_times": {"this_property": ["r²SCAN+U single point with band energies, 5 runs (10 atoms, 7×7×7 k-mesh): from 9 s (bands at 150 k-points) to 13 s (bands at 320 k-points) on 16 vCPUs (AMD EPYC), summing to 57 s.", "BoltzTraP2, band interpolation and Boltzmann transport (10 atoms, 7 bands, 671 irreducible k-points): 15 s on 4 vCPUs (AMD EPYC).", "Together these used 16 vCPU-minutes."]}}